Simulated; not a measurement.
{"series": "Ru in place of Mo at the interfaces of MoSi2 (C11b)", "what_changes": "the other material or the faces that meet", "about": "These values are gathered from the members' own records, and the series may have further members that aren't given here. A pair of members is compared in the methods that have both. The methods disagree on it if two put it in opposite orders, each by more than any stated margin, and it's otherwise too close to tell if one is within that margin. Signs are counted likewise. A percentage is null where the mean size is within the margin. Agreement between methods doesn't show that they're right.", "quantities": [{"quantity": "segregation energy, in eV: the guest's lowest form at the interface less its lowest in the bulk, so negative where it's bound", "methods_and_checks": ["r²SCAN relaxations, from a learned potential's search, with the other methods as single points on those structures, scaled to their own lattices. They're at 0 K, with one guest in a small periodic cell. A guest is kept to its named sort of site, in the bulk too, though it may prefer another. In our tests on 6 cases at interfaces, twice the area moved the lowest segregation energy by 0.04 eV on average (8% of the mean size, and at most 0.11 eV), and the change in the work of separation by 0.07 eV on average (8% of the mean size, and at most 0.18 eV). Harder searches on other potentials found a form over 0.05 eV lower, in the bulk or at the interface, in none of 20 random cases, and on the faces in 4 of 20. None of those tests had a compound wire or SiO2. The perfect crystal's energy, from which a segregation energy counts, is corrected to a cell of 432 sites, by a method's own change there, or else by that of r²SCAN (or RPBE, for RPBE+D4). In MoSi2 and WSi2 a defect's energy can converge slowly with the cell's size. So a weak binding's sign may differ at a lower coverage. Too few measurements could be compared to pass or fail our segregation energies at interfaces. Against the only one, a loosely measured enthalpy at Al's interface with Al₂O₃, r²SCAN bound the guest too weakly, by 57% of the measured size."], "members": [{"member": "coincidence interface of tetragonal MoSi2(110) with β-Si3N4(0001)", "r²SCAN": -2.4, "PBEsol": -2.28, "RPBE": -2.18}, {"member": "coincidence interface of tetragonal MoSi2(110) with Ti-terminated TiN(111)", "r²SCAN": -0.84, "PBEsol": -0.83, "RPBE": -0.83}], "agreement": {"margin": 0.05, "all methods": {"on_each_member's_sign": {"agree": 2, "disagree": 0}, "on_each_pair's_order": {"agree": 1, "disagree": 0}}, "PBEsol against r²SCAN": {"on_each_member's_sign": {"agree": 2, "disagree": 0}, "on_each_pair's_order": {"agree": 1, "disagree": 0}, "mean_difference": 0.065, "mean_absolute_difference_as_percent_of_the_mean_size": 4.0, "mean_absolute_difference_in_changes_between_members_as_percent_of_their_mean_size": 7.1}, "RPBE against r²SCAN": {"on_each_member's_sign": {"agree": 2, "disagree": 0}, "on_each_pair's_order": {"agree": 1, "disagree": 0}, "mean_difference": 0.115, "mean_absolute_difference_as_percent_of_the_mean_size": 7.1, "mean_absolute_difference_in_changes_between_members_as_percent_of_their_mean_size": 13.5}}}, {"quantity": "change in the ideal work of separation, in eV for each guest, when the interface is parted into two free faces, with the guest on the face of the wire", "methods_and_checks": ["r²SCAN relaxations, from a learned potential's search, with the other methods as single points on those structures, scaled to their own lattices. They're at 0 K, with one guest in a small periodic cell. A guest is kept to its named sort of site, in the bulk too, though it may prefer another. In our tests on 6 cases at interfaces, twice the area moved the lowest segregation energy by 0.04 eV on average (8% of the mean size, and at most 0.11 eV), and the change in the work of separation by 0.07 eV on average (8% of the mean size, and at most 0.18 eV). Harder searches on other potentials found a form over 0.05 eV lower, in the bulk or at the interface, in none of 20 random cases, and on the faces in 4 of 20. None of those tests had a compound wire or SiO2. This sort missed its lab check, of the sign of a guest's effect on adhesion. With the guest in the lowest form that counted on either face, r²SCAN (in some cases r²SCAN+rVV10) had the right sign in 12 of 13 cases where it lowers a measured adhesion, and in 6 of 11 where it raises one (3 of 11 before we found values on oxides' faces unsound, and stopped counting them). With the guest kept on the wire's face those were 9 of 13 and 9 of 11. Most of the measurements are loose, and a bare face can be far more reactive than a real one."], "members": [{"member": "coincidence interface of tetragonal MoSi2(110) with β-Si3N4(0001)", "note": "So its faces are metastable, and the value of a guest that disturbs them is unsure by up to about 0.3 eV. The bare Si3N4 is rough and soft. ", "r²SCAN": 0.71, "PBEsol": 0.65, "RPBE": 0.6}, {"member": "coincidence interface of tetragonal MoSi2(110) with Ti-terminated TiN(111)", "note": "In r²SCAN, PBEsol and RPBE, on the faces, the cell without the guest is magnetic, and the guest can change its moments. The clean MoSi2 parts more easily within itself, so this isn't where the joint would break, and its own atoms may also gain by staying on the other face.", "r²SCAN": -0.83, "PBEsol": -0.77, "RPBE": -0.72}], "agreement": {"margin": 0.05, "all methods": {"on_each_member's_sign": {"agree": 2, "disagree": 0}, "on_each_pair's_order": {"agree": 1, "disagree": 0}}, "PBEsol against r²SCAN": {"on_each_member's_sign": {"agree": 2, "disagree": 0}, "on_each_pair's_order": {"agree": 1, "disagree": 0}, "mean_difference": 0.0, "mean_absolute_difference_as_percent_of_the_mean_size": 7.8, "mean_absolute_difference_in_changes_between_members_as_percent_of_their_mean_size": 7.8}, "RPBE against r²SCAN": {"on_each_member's_sign": {"agree": 2, "disagree": 0}, "on_each_pair's_order": {"agree": 1, "disagree": 0}, "mean_difference": 0.0, "mean_absolute_difference_as_percent_of_the_mean_size": 14.3, "mean_absolute_difference_in_changes_between_members_as_percent_of_their_mean_size": 14.3}}}, {"quantity": "change in the ideal work of separation, in eV for each guest, when the interface is parted into two free faces, with the guest on the face of the other material", "methods_and_checks": ["r²SCAN relaxations, from a learned potential's search, with the other methods as single points on those structures, scaled to their own lattices. They're at 0 K, with one guest in a small periodic cell. A guest is kept to its named sort of site, in the bulk too, though it may prefer another. In our tests on 6 cases at interfaces, twice the area moved the lowest segregation energy by 0.04 eV on average (8% of the mean size, and at most 0.11 eV), and the change in the work of separation by 0.07 eV on average (8% of the mean size, and at most 0.18 eV). Harder searches on other potentials found a form over 0.05 eV lower, in the bulk or at the interface, in none of 20 random cases, and on the faces in 4 of 20. None of those tests had a compound wire or SiO2. This sort missed its lab check, of the sign of a guest's effect on adhesion. With the guest in the lowest form that counted on either face, r²SCAN (in some cases r²SCAN+rVV10) had the right sign in 12 of 13 cases where it lowers a measured adhesion, and in 6 of 11 where it raises one (3 of 11 before we found values on oxides' faces unsound, and stopped counting them). With the guest kept on the wire's face those were 9 of 13 and 9 of 11. Most of the measurements are loose, and a bare face can be far more reactive than a real one."], "members": [{"member": "coincidence interface of tetragonal MoSi2(110) with β-Si3N4(0001)", "note": "So its faces are metastable, and the value of a guest that disturbs them is unsure by up to about 0.3 eV. The bare Si3N4 is rough and soft. ", "r²SCAN": 5.06, "PBEsol": 5.44, "RPBE": 5.05}, {"member": "coincidence interface of tetragonal MoSi2(110) with Ti-terminated TiN(111)", "note": "In r²SCAN, PBEsol and RPBE, on the faces, the cell without the guest is magnetic, and the guest can change its moments. The clean MoSi2 parts more easily within itself, so this isn't where the joint would break, and its own atoms may also gain by staying on the other face.", "r²SCAN": 2.22, "PBEsol": 2.32, "RPBE": 1.87}], "agreement": {"margin": 0.05, "all methods": {"on_each_member's_sign": {"agree": 2, "disagree": 0}, "on_each_pair's_order": {"agree": 1, "disagree": 0}}, "PBEsol against r²SCAN": {"on_each_member's_sign": {"agree": 2, "disagree": 0}, "on_each_pair's_order": {"agree": 1, "disagree": 0}, "mean_difference": 0.24, "mean_absolute_difference_as_percent_of_the_mean_size": 6.6, "mean_absolute_difference_in_changes_between_members_as_percent_of_their_mean_size": 9.9}, "RPBE against r²SCAN": {"on_each_member's_sign": {"agree": 2, "disagree": 0}, "on_each_pair's_order": {"agree": 1, "disagree": 0}, "mean_difference": -0.18, "mean_absolute_difference_as_percent_of_the_mean_size": 4.9, "mean_absolute_difference_in_changes_between_members_as_percent_of_their_mean_size": 12.0}}}]}